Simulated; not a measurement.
{"formula": "Ho3AuO6", "space_group": "P-1", "property": "effective masses", "method": {"name": "r²SCAN without spin–orbit coupling or phonons, as the bare bands' conductivity masses, averaged over each edge's carriers at 300 K", "program": "Our DFT code and BoltzTraP2 26.3.1", "known_error": "We have no test on the edges of a gap that may lie between d levels, whose masses depend strongly on the functional."}, "notes": ["A carrier's mass is the harmonic mean over directions.", "The distance to the next band is the least at one k-point, among the states within 0.1 eV of the edge.", "Spin–orbit coupling on its heavy atoms can change the masses markedly.", "Real 4f levels, which are left out, can lie within the gap, and then take the place of a band edge.", "Coordinates of k are in the reciprocal axes of the conventional cell.", "The remaining notes are on the crystal's structure and ground state.", "Ho is calculated as trivalent, with its 4f electrons held in the core, so their moment and levels are left out. Its PAW file is pslibrary's, regenerated with an added f projector that was set by agreement with VASP.", "The gap in r²SCAN is usually too narrow, but the 4f levels that are left out, above all Pr's and Tb's, can really lie inside a wide gap, and make the real one narrower still.", "The ground state's values with spin–orbit coupling are our DFT code's without it, plus the changes that VASP finds in r²SCAN, since our DFT code can't add it with our PAW files that hold 4f electrons in the core."], "values": {"electron_mass_mₑ": 2.1, "electron_masses_by_direction_mₑ": {"at 7° from b": 1.0, "at 19° from a": 3.2, "at 8° from [10−1]": 7.6}, "electron_density_of_states_mass_mₑ": 2.6, "effective_density_of_conduction_states_at_300_K_per_cm3": 1e+20, "conduction_bottom_at": "zone-boundary point k = (0, 0.5, 0)", "distance_to_the_next_conduction_band_eV": 3.11, "hole_mass_mₑ": 2.1, "hole_masses_by_direction_mₑ": {"at 27° from [01−1]": 1.5, "at 18° from [1−1−1]": 2.0, "at 15° from a": 4.3}, "hole_density_of_states_mass_mₑ": 2.5, "effective_density_of_valence_states_at_300_K_per_cm3": 9.8e+19, "valence_top_at": "zone-boundary point k = (0.5, 0.5, 0.5)", "distance_to_the_next_valence_band_eV": 0.25}, "structure": {"cell": {"a": 3.548, "b": 5.501, "c": 6.977, "alpha": 89.87, "beta": 77.18, "gamma": 88.74}, "sites": [["Ho", "1a", 0, 0, 0], ["Ho", "2i", 0.3884, 0.5313, 0.2638], ["Au", "1b", 0, 0, 0.5], ["O", "2i", 0.1289, 0.2017, 0.7128], ["O", "2i", 0.165, 0.6842, 0.6069], ["O", "2i", 0.4776, 0.2562, 0.0288]], "relaxed_in": "r²SCAN", "starting_structure": "a calculated one, made by putting other elements into a structure from the Materials Project or the Crystallography Open Database and relaxing it with the learned potential PET-OMat"}, "ground_state": {"method": "r²SCAN", "program": "our DFT code", "energy_above_hull_meV_per_atom": 0, "magnetic_order_without_4f_moments": "none"}, "run_times": {"this_property": ["Our DFT code, r²SCAN single point with band energies, 5 runs (10 atoms, 72 k-points): from 6 s (bands at 320 k-points) to 24 s (bands at 264 k-points) on 16 vCPUs (Intel Xeon), summing to 63 s.", "BoltzTraP2, band interpolation and Boltzmann transport (10 atoms, 4 bands, 728 irreducible k-points): 16 s on 4 vCPUs (AMD EPYC).", "Together these used 18 vCPU-minutes."]}}